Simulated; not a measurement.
{"formula": "Ga2GeSe", "space_group": "I-42d", "property": "lattice thermal conductivity", "of": {"temperature_K": 300}, "method": {"name": "the phonons' Boltzmann equation with three-phonon, four-phonon and isotope scattering, and wave-like tunnelling between branches, on forces from r²SCAN", "program": "The DFT code, phono3py 4.13 and FourPhonon 1.3, with our own scripts for the force constants", "known_error": "In our test of r²SCAN near 300 K on 44 crystals that are bonded in three dimensions, it lay typically 13% above single crystals' measured values and 50% above polycrystals', and one in ten was off by a factor of 2."}, "notes": ["The crystal is taken as perfectly ordered, and any mixing of its elements on one kind of site, as in a solid solution, would usually lower the conductivity, and greatly if their masses differ widely.", "The conductivity is a mean over directions, for the perfect lattice as it is at 0 K, whether or not that survives to this temperature.", "The force constants were fitted to the forces in 140 randomly displaced supercells, with Born charges found by perturbation theory with r²SCAN.", "The strongest bonds set the cubic forces' share, which says little of a loosely held atom.", "The carriers' medians are weighted by the heat that each mode carries, and that of the free path needn't be the product of the other two. These medians follow whichever modes still carry the heat, so more scattering can raise them.", "Branches are counted from the lowest at each wavevector.", "The phonons' mesh has 1,210 wavevectors, and a listed mode's share of the heat is that of all its equivalent wavevectors together. The modes nearest Γ also stand for the longer waves that the mesh misses, so their shares, and those of the lowest frequencies, depend on the mesh.", "Tunnelling between branches is in the conductivity, and is left out of the shares of the heat and of the medians. Tunnelling isn't calculated again for any figure in grains, with one isotope or without four-phonon scattering.", "The grains' walls are taken to scatter every phonon.", "Wavevectors q are in the reciprocal axes of the conventional cell."], "values": {"conductivity_W_per_m_K": 9.8, "conductivity_by_axis_W_per_m_K": {"a": 9.9, "b": 9.9, "c": 9.6}, "isotopically_pure_conductivity_W_per_m_K": 10, "conductivity_in_100_nm_grains_W_per_m_K": 5.1, "lattice_thermal_diffusivity_mm2_per_s": 6.0, "isochoric_heat_capacity_MJ_per_m3_K": 1.64, "heat_carriers": {"median_free_path_nm": 87, "median_speed_km_per_s": 2.2, "median_lifetime_ps": 38, "percent_of_heat_capacity_that_carries_half_the_heat": 1.5}, "frequency_below_which_heat_is_carried_cm-1": {"50%": 47, "90%": 110}, "percent_of_heat_by_frequency_cm-1": {"0 to 20": 12, "20 to 40": 26, "40 to 60": 32, "60 to 80": 11, "80 to 100": 7, "100 to 120": 4, "120 to 140": 4, "over 140": 4}, "percent_of_heat_by_branch": {"1": 33, "2": 20, "3": 23, "4": 2, "5": 2, "6": 3, "7 to 24": 17}, "modes_that_carry_the_most_heat": [{"branch": 3, "at": "q = (1/11, 0, 0)", "equivalent_wavevectors": 4, "frequency_cm-1": 22, "speed_km_per_s": 4.2, "lifetime_ps": 220, "percent_of_heat": 5.1}, {"branch": 1, "at": "q = (1/11, 0, 1/5)", "equivalent_wavevectors": 8, "frequency_cm-1": 17, "speed_km_per_s": 2.2, "lifetime_ps": 420, "percent_of_heat": 4.7}, {"branch": 3, "at": "q = (1/11, 0, 1/5)", "equivalent_wavevectors": 8, "frequency_cm-1": 36, "speed_km_per_s": 4.5, "lifetime_ps": 52, "percent_of_heat": 2.5}, {"branch": 3, "at": "q = (0, 0, 1/5)", "equivalent_wavevectors": 2, "frequency_cm-1": 25, "speed_km_per_s": 4.3, "lifetime_ps": 170, "percent_of_heat": 2.4}, {"branch": 1, "at": "q = (1/11, 1/11, 0)", "equivalent_wavevectors": 4, "frequency_cm-1": 15, "speed_km_per_s": 2.0, "lifetime_ps": 420, "percent_of_heat": 2.0}, {"branch": 1, "at": "q = (1/11, 0, 0)", "equivalent_wavevectors": 4, "frequency_cm-1": 15, "speed_km_per_s": 2.8, "lifetime_ps": 150, "percent_of_heat": 1.6}, {"branch": 2, "at": "q = (1/11, 0, 0)", "equivalent_wavevectors": 4, "frequency_cm-1": 16, "speed_km_per_s": 2.9, "lifetime_ps": 140, "percent_of_heat": 1.6}, {"branch": 3, "at": "q = (2/11, 0, 0)", "equivalent_wavevectors": 4, "frequency_cm-1": 45, "speed_km_per_s": 4.1, "lifetime_ps": 93, "percent_of_heat": 1.5}], "heat_capacity_weighted_anharmonic_linewidth_percent_of_frequency": 1.2, "cubic_forces_at_classical_thermal_displacements_percent_of_harmonic": 18, "four_phonon_percent_of_heat_carrying_phonons_scattering": 10, "tunnelling_percent_of_conductivity": 2}, "structure": {"cell": {"a": 5.728, "c": 11.579}, "sites": [["Ga", "8d", 0.2283, 0.25, 0.125], ["Ge", "4a", 0, 0, 0], ["Se", "4b", 0, 0, 0.5]], "relaxed_in": "r²SCAN", "starting_structure": "a calculated one from the Alexandria database"}, "ground_state": {"method": "r²SCAN", "program": "dft", "energy_above_hull_meV_per_atom": 0, "magnetic_order": "none"}, "notes_on_the_results": {"notes": ["The conductivity would be 11% higher without four-phonon scattering, and unchanged in the relaxation-time approximation.", "Our own correction for the longest sound waves, which phono3py's mesh samples poorly, gives 11% of the conductivity.", "A separate calculation of its harmonic spectrum, by frozen waves, found no imaginary mode at its own wavevectors.", "The remaining notes are on the crystal's structure and ground state.", "At its size, the gap in r²SCAN is typically 20 to 40% too narrow, by our tests, and can be under half the real one."]}, "run_times": {"this_property": ["Drawing of randomly displaced supercells: 1 s on 4 vCPUs (Intel Xeon).", "r²SCAN single point, 80 runs: from 9 s (32 atoms, 12 k-points) to 21 s (40 atoms, 16 k-points) on 16 vCPUs, summing to 17 min.", "r²SCAN single point, 64 runs: from 15 s (24 atoms, 9 k-points) to 39 s (24 atoms, 18 k-points) on 4 vCPUs, summing to 28 min.", "r²SCAN DFPT permittivity and Born charges with their ground state (8 atoms, 147 k-points, 147-point k-mesh for the density and further k-points of its own for the field's response): 59 s on 16 vCPUs (AMD EPYC).", "phono3py and FourPhonon, phonon Boltzmann transport with three-phonon scattering and randomly sampled four-phonon processes, after a fit of force constants to given forces (8 atoms, 1,210 three-phonon q-points): 2.7 min on 16 vCPUs (Intel Xeon).", "Together these used 7.4 vCPU-hours."]}}